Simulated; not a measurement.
{"formula": "TiSn3O8", "space_group": "Immm", "property": "point defect", "of": {"defect": "Ti on Sn's site", "site": ["Sn", "2b", 0, 0.5, 0.5]}, "method": {"name": "r²SCAN supercell at one k-point, searched from several starting structures in PBEsol, corrected for its size, and set against HSE06's band edges, with the energies of the states that are stable or nearly so from a larger supercell of 252 atoms", "program": "VASP 6.6.1, with our DFT code for the band edges and the permittivity, and pydefect 0.10.1 for the correction", "known_error": "This sort of defect wasn't checked systematically, but donors' levels deeper than 0.1 eV were 0.4 eV from measured ones on average, and anion vacancies' 0.6 eV; formation energies were 0.5 eV off for Schottky and Frenkel pairs, nearly all in halides, and a like calculation of neutral oxygen vacancies was 0.8 eV off; those tests had no larger supercell."}, "notes": ["Where Ti has a partly filled d or f shell, its levels are less sure, since r²SCAN misplaces such a shell.", "O₂ is taken as no richer than at 1000 K and 1 bar, and all else is at 0 K.", "The remaining notes are on the crystal's structure and ground state.", "The gap in r²SCAN is typically 20 to 30% too narrow, by our tests."], "caution": "Some of these results are doubtful; see the notes after them.", "values": {"host_band_gap_eV": 3.76, "stable_charges": [0], "transition_levels": [], "formation_energy_with_fermi_level_at_valence_band_top_eV": {"0": 0.0}, "formation_energy_with_fermi_level_in_mid_gap_eV": 0.0, "growth_for_these_energies": {"favours_the_defect": "most", "chemical_potentials_from_elements_at_0_K_eV": {"Ti": -4.37, "Sn": 0.0}, "in_equilibrium_with": ["the phases into which the crystal would decompose, in its place", "solid TiO₂ from the Materials Project"]}}, "structure": {"cell": {"a": 6.291, "b": 6.669, "c": 6.681}, "sites": [["Ti", "2a", 0, 0, 0], ["Sn", "2b", 0, 0.5, 0.5], ["Sn", "4f", 0.2492, 0.5, 0], ["O", "4g", 0, 0.2997, 0], ["O", "4h", 0, 0.1964, 0.5], ["O", "8m", 0.2392, 0, 0.1906]], "relaxed_in": "r²SCAN", "starting_structure": "an ordered model of a disordered alloy, made by putting other elements into a structure from the Materials Project or the Crystallography Open Database and relaxing it with the learned potential PET-OMat"}, "ground_state": {"method": "r²SCAN", "program": "our DFT code", "energy_above_hull_meV_per_atom": 28, "magnetic_order": "none"}, "notes_on_the_results": {"notes": ["Charges from +2 to −2 were calculated, in a supercell of 96 atoms whose images lie 11.3 Å apart. There, at one mean-value k-point, away from Γ, VASP relaxed 43 defect structures with PBEsol, and then, with r²SCAN, the best at each charge that the defect held. A relaxation stops, often at its first step in the second functional, once it is predicted to gain under 4 meV more in the first or 8 meV in the second, and that gain is counted. One that runs out of steps may have up to 50 meV left. The size correction (after Kumagai and Oba) uses a static permittivity of 19 to 23 by axis. Each of two sites of Sn had its own search through the charges. The numbers here are for the site Sn1, on which the defect costs least in r²SCAN, to within 0.1 eV, in mid-gap.", "Aligned by the mean electrostatic potential, HSE06's valence-band top lies 0.83 eV below r²SCAN's, and its conduction-band bottom 0.48 eV above r²SCAN's, whose gap is 2.46 eV with the supercell's settings. These values leave out spin–orbit coupling, which hardly changes the ground state's gap. Unless it is said below, a deep level stays put while those edges move, so its depth changes by that edge's shift.", "With r²SCAN, VASP also relaxed the states that are stable or nearly so in a larger supercell, of 252 atoms whose images lie 14.8 Å apart, and corrected them likewise. That changed their energies by −0.04 eV at +2, 0.00 eV at +1 with the hole trapped and −0.03 eV at 0. The results include those changes, while the structures, the relaxation that follows a capture and any other state's energy are the first cell's. Counting from the valence-band top, the first cell alone gave (+1/0) at 0.29 eV. Not all of that is settled.", "At a charge of 0, it has 6 O at 1.96 to 2.02 Å, where Sn had 6 O at 2.02 to 2.08 Å. At a charge of +1 the defect has the localised hole. 72% of its orbital is on one O. The O's 2 bonds to Ti, of 1.98 Å, lengthen by 0.19 Å, and its bond to Sn, of 2.09 Å, lengthens by 0.02 Å.", "At a charge of +2 it or the atoms near it can rearrange, but the best such structure that was found misses being stable by 0.13 eV where it comes nearest: it has 6 O at 1.83 to 2.13 Å, where Sn had 6 O at 2.02 to 2.08 Å, and lies 0.3 Å off the site, and one O atom has moved 1.0 Å off its site.", "These energies put the crystal 28 meV per atom above its competing phases of other formulas, which is within the functional's error, so it is taken as level with them, which narrows the chemical potentials' range or fixes them.", "The following capture's numbers are only for information, and aren't settled, since the energy of one of its two charges isn't. At a charge of +1 the defect can capture an electron from the conduction-band bottom, which frees 3.49 eV. The atoms then move, by 2.0 amu^½ Å in mass-weighted distance, and give 1.07 eV to phonons, so the emission peaks at 2.42 eV. Of that relaxation, 0.29 eV is the correction for the cell's size, mostly for the ions' polarisation beyond it. The motion and its forces are only those within the cell. By the forces that set off that motion, the phonons' mean energy is 57 meV, and so the Huang–Rhys factor is 19. That makes the band 0.58 eV wide at half its height in the cold, and 0.65 eV at 300 K. The two states' parabolas cross 1.4 eV up, which is the classical barrier to capture without light. Any error in HSE06's gap passes into these energies.", "The levels on the other site are only for information, and are from r²SCAN's energies in the first supercell, counted from HSE06's valence-band top. On Sn2 it costs 0.27 eV more in mid-gap, and has (+2/+1) unsettled at 0.28 eV; (+1/0) at 0.42 eV.", "A hole traps itself beside it by 0.27 eV, and in the perfect crystal by 0.26 eV, so the defect hardly binds it, and the energy and levels at a charge of +1 aren't counted.", "These numbers aren't settled, and are only for information. With the Fermi level at the valence-band top, the formation energy came out at −0.14 eV at a charge of +2 and −0.27 eV at +1. A localised carrier's energy is from an orbital of the distorted cell without it, and moves with its band edge from r²SCAN to HSE06. Counted from the valence-band top, the runs put the level (+1/0) at 0.27 eV.", "An electron that might trap itself beside it wasn't sought. Only the nearest neighbours are listed, so longer bonds may be left out. An element's sites are numbered in the order in which the structure lists them. In such a compound of Ti, HSE06's gap may be too wide as well as too narrow, and the levels' depths err with it. The edges' error also passes into the formation energies of charged states, and of those with a shallow or localised carrier."]}, "run_times": {"this_property": ["Our DFT code, r²SCAN single point (12 atoms, 4×4×4 k-mesh): 6 s on 4 vCPUs (Intel Xeon Platinum 8375C).", "Our DFT code, HSE06 single point with band energies (12 atoms, 4×4×4 k-mesh, bands at 1 k-point): 25 s on 16 vCPUs (Intel Xeon).", "Our DFT code, r²SCAN single point with band energies (12 atoms, 5×5×5 k-mesh, bands at 4 k-points): 8 s on 4 vCPUs (Intel Xeon 6975P-C).", "Our DFT code, r²SCAN DFPT Γ-point phonons, permittivity and Born charges with their ground state (12 atoms, 108 k-points, further k-points of its own for the field's response): 29 s on 16 vCPUs (Intel Xeon).", "pydefect, finite-size charge corrections, 52 runs: 2 to 5 s each on 4 vCPUs (AMD EPYC), summing to 2.0 min.", "Its runs, timed or not, include those on the perfect crystal, and any on an element, but not those behind its hull of competing phases."]}}